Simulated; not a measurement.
{"formula": "Rb7NaGe8", "space_group": "Pa-3", "property": "relaxed structure and formation energy", "method": {"name": "r²SCAN", "program": "dft", "known_error": "On alloys and other crystals with few anions or none in our tests, it missed measured formation enthalpies by 0.05 eV per atom and volumes by 1.5% on average. Its competing phases and elements may have used any of our builds. Put on one zero, their energies agreed within 0.13 meV per atom in nine of ten, but about one magnetic run in fifty ended in another state."}, "notes": ["A learned potential took the relaxation's first steps, and DFT finished it. No distortion of lower symmetry was looked for, except any that an order of spins or orbitals brings, so the crystal may be unstable against one.", "The hull is built from a list of measured and predicted phases of these elements, in the same method. Most of those were relaxed by a learned potential and then loosely by DFT, which in a few left the potential's cell as it was.", "A label such as Rb1 counts that element's sites, in the structure's order.", "The formation energy is relative to bcc Rb, bcc Na and diamond Ge.", "Our list of phases has no other structure of this formula, so none was compared.", "The gap in r²SCAN is typically 20 to 30% too narrow, by our tests."], "values": {"formation_energy_eV_per_atom": -0.287, "energy_above_hull_meV_per_atom": 0, "cohesive_energy_eV_per_atom": 2.62, "band_gap_eV": 1.78, "gap_is_direct": false, "least_direct_gap_eV": 1.8, "density_g_per_cm3": 3.47, "volume_Å3_per_atom": 35.99, "magnetic_order": "none", "dimensions_of_bonding": 3, "is_polar": false, "nearest_neighbours_Å": {"Ge–Ge": 2.53, "Na–Ge": 2.98, "Rb–Ge": 3.54}, "neighbours": {"Rb1": "6 Ge at 4.09 Å and 6 Rb at 4.41 Å", "Rb2": "6 Ge at 3.54 to 3.77 Å, 1 Na at 3.90 Å and 5 Rb (2 at 3.90, 1 at 4.41 and 2 at 4.49 Å)", "Na": "6 Ge at 2.98 Å and 6 Rb at 3.90 Å", "Ge1": "3 Ge at 2.53 Å and 6 Rb (3 at 3.54 and 3 at 3.66 Å)", "Ge2": "3 Ge (1 at 2.53 and 2 at 2.61 Å), 1 Na at 2.98 Å and 5 Rb at 3.54 to 4.09 Å [1 more Rb at 4.59 Å]"}, "lowest_mixture_of_other_formulas": [{"formula": "RbGe", "space_group": "P-43n", "share_of_atoms": 0.75, "formation_energy_eV_per_atom": -0.277, "structure_is_from": "the Materials Project"}, {"formula": "RbNaGe2", "space_group": "P2_1/c", "share_of_atoms": 0.25, "formation_energy_eV_per_atom": -0.254, "structure_is_from": "Alexandria"}], "energy_above_that_mixture_meV_per_atom": -16}, "structure": {"cell": {"a": 13.206}, "sites": [["Rb", "4a", 0, 0, 0], ["Rb", "24d", 0.0416, 0.2257, 0.3137], ["Na", "4b", 0.5, 0.5, 0.5], ["Ge", "8c", 0.2989, 0.2989, 0.2989], ["Ge", "24d", 0.0574, 0.705, 0.9258]], "relaxed_in": "r²SCAN", "before_relaxation": {"source": "a calculated one from the Materials Project", "space_group": "Pa-3", "cell": {"a": 13.364}, "sites": [["Rb", "4a", 0, 0, 0], ["Rb", "24d", 0.0415, 0.2271, 0.3132], ["Na", "4b", 0.5, 0.5, 0.5], ["Ge", "8c", 0.2986, 0.2986, 0.2986], ["Ge", "24d", 0.0568, 0.7054, 0.9257]]}}, "notes_on_the_results": {"notes": ["The relaxed crystal is itself among the listed phases, one from the Materials Project, and the Materials Project or the COD lists a sample in its space group.", "No moments survive from a start with parallel spins.", "The band gap is indirect, from a point near k = (0.33, 0, 0) to R. The least direct gap lies at a point near k = (0.44, 0.17, 0). Here k is in the reciprocal axes of the conventional cell."]}, "run_times": {"relaxation_and_ground_state": ["The learned potential PET-MAD, first guess at the structure, which DFT may not use (64 atoms): 14 s on 4 vCPUs (Intel Xeon).", "r²SCAN single point (64 atoms, 4 k-points, spin-polarised): 22 s on 16 vCPUs (Intel Xeon).", "r²SCAN relaxation, 2 runs (64 atoms): 33 s (4 k-points, 6 steps) and 34 s (3×3×3 k-mesh, 2 steps) on 16 vCPUs (Intel Xeon).", "r²SCAN single point with band energies, 5 runs (64 atoms, 4 k-points): from 20 s (bands at 8 k-points) to 2.0 min (bands at 20 k-points) on 16 vCPUs (Intel Xeon), summing to 4.4 min.", "Together these used 95 vCPU-minutes."]}}